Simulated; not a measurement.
{"formula": "HfNi5Ge", "space_group": "P4/mmm", "property": "Bader charges", "method": {"name": "r²SCAN, with Bader's analysis of the density", "program": "our DFT code", "known_error": "In our tests on over 100 crystals, our DFT code's and VASP's mean charges of an element differed by 0.01 e in the median, and by about 0.3 e at most, in perchlorates, where our DFT code's match a calculation with all the electrons."}, "notes": ["Sites are numbered by element in the order of the structure's list, and are given only where an element's atoms differ by 0.05 e or more.", "A Bader charge is not an oxidation state: in a salt it's usually smaller, and in an alloy it also counts how the atoms share the space.", "Our own script averages the atoms' charges, and gives any maximum of the density on a bond between two like atoms of a non-metal or metalloid to those atoms.", "Electrons between the atoms, as in an electride, count as an atom's unless the density has a maximum there.", "The values leave out spin–orbit coupling."], "values": {"mean_charges_e": {"Hf": 1.6, "Ni": -0.33, "Ge": 0.06}, "charges_of_unlike_sites_e": {"Ni1": -0.47, "Ni2": -0.3}, "mean_basin_volumes_Å3": {"Hf": 12.0, "Ni": 12.8, "Ge": 13.8}}, "structure": {"cell": {"a": 3.717, "c": 6.508}, "sites": [["Hf", "1a", 0, 0, 0], ["Ni", "1c", 0.5, 0.5, 0], ["Ni", "4i", 0, 0.5, 0.2811], ["Ge", "1d", 0.5, 0.5, 0.5]], "relaxed_in": "r²SCAN", "starting_structure": "a calculated one from the Alexandria database"}, "ground_state": {"method": "r²SCAN", "program": "our DFT code", "energy_above_hull_meV_per_atom": 76, "magnetic_order": "none"}, "run_times": {"this_property": ["Our DFT code, r²SCAN single point with Bader charges (7 atoms, 968 k-points): 17 s on 4 vCPUs (AMD EPYC)."]}}